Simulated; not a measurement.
{"formula": "NaNiO2", "space_group": "C2/m", "property": "the elastic constants, and the bulk, shear and Young's moduli", "method": {"name": "small strains, starting from the crystal as relaxed in RPBE", "program": "our DFT code", "run_in": "RPBE", "as_run": ["Our DFT code strained the relaxed crystal, in RPBE."], "by_quantity": ["bulk modulus: RPBE, Hill's mean"], "in_general": "The cell is strained slightly along each independent direction, its atoms are relaxed, and the elastic constants are read from the stresses, in the ground state's own method and magnetic order. The moduli are Hill's means for a dense polycrystal at 0 K. They say how a perfect crystal gives at first, and nothing of when it yields or breaks. Our DFT code, VASP or ABINIT gives the forces and stresses, and our own scripts fit the constants to them. Outside our DFT code they also relax the atoms, and they correct VASP's stress for its cutoff."}, "notes": ["Our DFT code strained the relaxed crystal, in RPBE."], "structure": {"cell": {"a": 5.601, "b": 2.878, "c": 5.73, "beta": 111.8}, "sites": [["Na", "2a", 0, 0, 0], ["Ni", "2d", 0, 0.5, 0.5], ["O", "4i", 0.2064, 0, 0.6948]], "relaxed_in": "RPBE", "starting_structure": "a measured one from the Crystallography Open Database"}, "values": {"bulk_modulus_in_GPa": 91, "shear_modulus_in_GPa": 57, "Young's_modulus_in_GPa": 142}, "notes_on_the_results": {"notes": ["Elastic constants in GPa (atoms relaxed under strains of about 1%, x along a and y in the plane of a and b): C₁₁ = 118, C₁₂ = 70.3, C₁₃ = 40.8, C₂₂ = 275, C₂₃ = 55.1, C₃₃ = 171, C₄₄ = 51.3, C₅₅ = 50.3, C₆₆ = 69.5, C₁₅ = 14.4, C₂₅ = 10.8, C₃₅ = 10.7, C₄₆ = 16.4.", "A polycrystal, by Hill's mean: bulk modulus 91.4 GPa, shear modulus 57.3 GPa, Young's modulus 142 GPa, Poisson's ratio 0.24."]}, "run_times": {"this_calculation": ["Our DFT code, RPBE relaxation in a fixed cell for the elastic constants, 9 runs (8 atoms, 3,703 k-points, spin-polarised): from 1.8 min (4 steps) to 3.3 min (5 steps) on 16 vCPUs (AMD EPYC), summing to 24 min."]}}